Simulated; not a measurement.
{"title": "GeH₄(g) + Cl* → GeH₃* + HCl(g), at a surface Ge atom on Cl-covered Ge(111)", "sort": "exchange with a surface group", "process": "epitaxy on Ge from the vapour, or its doping, pretreatment or contamination", "equation": "GeH₄(g) + Cl* → GeH₃* + HCl(g)", "surface": "Cl-covered Ge(111): unreconstructed. Each dangling bond bears Cl. The site is a surface Ge atom. In the equation, * marks a group on the surface.", "molecules": ["germane"], "series": [{"series": "exchange with a surface group, as the reaction changes (crystal: Ge; face: (111); cover of the other sites: Cl; at a surface Ge atom)", "what_changes": "the reaction", "here": "GeH₄(g) + Cl* → GeH₃* + HCl(g)"}, {"series": "exchange with a surface group, as the crystal changes (reaction: GeH₄(g) + Cl* → GeH₃* + HCl(g); face: (111); cover of the other sites: Cl)", "what_changes": "the crystal", "here": "Ge, at a surface Ge atom"}, {"series": "exchange with a surface group, as the face changes (reaction: GeH₄(g) + Cl* → GeH₃* + HCl(g); crystal: Ge; cover of the other sites: Cl; at a surface Ge atom)", "what_changes": "the face", "here": "(111)"}], "method": {"slab": "The slab has 8 atomic layers, and was built at the bulk's r²SCAN+rVV10 lattice constants. Its lowest two layers are held, as is the underside's ending of H. The top's reconstruction and cover were chosen, and weren't tested against others. For this record DFT relaxed all but the 27 held atoms of the slab's 90 (Ge₇₂H₉Cl₉), in a periodic cell of 12.00 by 12.00 Å at 120° (1.25 nm²) that is 32.5 Å high.", "dft": "Plane-wave PAW DFT in our DFT code, with a cutoff of 510 eV (around which the plane waves fade out), a 2×2 mesh of k-points shifted from Γ by 0.5 and 0.5 of a step, Gaussian smearing of 0.02 eV and a dipole correction. Each gas is one molecule in a box, at the same cutoff. Structures were converged on r²SCAN+rVV10's own forces, to 0.03 eV/Å unless a doubt says otherwise, by our optimiser, in which a learned potential only chooses the next point. Each energy is then a single point with a search for lower electronic states, magnetic ones included. The values in HSE06-D3(BJ), rev-vdW-DF2 and RPBE are such single points on r²SCAN+rVV10's structures, and not those methods' own minima or saddles. RPBE has no dispersion term, so can put a state that dispersion binds, as it does a large adsorbed molecule, far too high.", "search": "Paths were searched with the potential PET-MAD (PET-MAD-S 1.6, learned from r²SCAN without spin), with D3(BJ) added. From 1 choice of reacting atoms it relaxed 311 poses with the bonds half made, tried to climb from 30 of them to saddles, and drove the bonds from 30 other starts, and found 10 paths, repeats included. 3 of the lowest paths were then tried in DFT. A path, or another reaction altogether, may exist.", "zero_point_terms": "They are harmonic, from the vibrations of 10 atoms at and around the reacting bonds, with all the others held. Each is for r²SCAN+rVV10's own states, and needn't suit a method whose value is between others.", "warnings": "The optimiser's points go through the program's interface for dynamics, which can warn of a trajectory's energy whenever the search jumps to an unrelated structure. A real change of electronic state at a given structure shows against its single point, and is then listed as a doubt."}, "known_errors": ["This sort of step hasn't been checked against measurements. Where 17 of our saddles' energies from the gas were set against experiments, mostly for small molecules on silicon and metals, r²SCAN+rVV10 was off by 0.38 eV on average (70% of their mean size), and too low in 16. On the same structures the error was 0.30 eV (55%) in rev-vdW-DF2, 0.28 eV (51%) in RPBE.", "In 94 random steps of this kind, a second search with two to four times the tries found a path more than 0.1 eV lower, or one with no barrier, in 6, where barriers averaged 1.0 eV. Six slower ones hadn't ended, and neither search can find a mechanism that wasn't among its routes.", "On our structures, mostly of non-metals, VASP's single points repeated 133 of r²SCAN+rVV10's barriers to 0.008 eV on average (1% of their mean size), and 159 reaction energies to 0.012 eV (1%). A finer k-mesh moved such values by under 0.01 eV on average (under 1%), and by 0.17 eV at most.", "Energies are electronic ones, extrapolated to no smearing, with no zero-point, thermal or entropy terms and no spin–orbit coupling. They hold for this slab and coverage, and the slab's size wasn't varied for this case."], "reacting_bonds": {"where_the_product's_search_began": "the two bonds swap partners", "bonds_to_form": ["Ge91–Ge5", "H92–Cl89"], "bonds_to_break": ["Ge91–H92", "Ge5–Cl89"]}, "outcome": "No path for this step was found, so the barrier is unknown. One search ended thus: “The search hadn't ended after 540 DFT calculations.” The product is the lowest that a separate search with the potential found, relaxed by DFT.", "values": [{"quantity": "barrier", "definition": "No path was found.", "eV": null}, {"quantity": "adsorption energy", "definition": "The energy of the adsorbed complex less that of the reactants apart. It's negative where the gas binds, before it reacts. Only places near the reacting sites were searched.", "eV": {"r²SCAN+rVV10": -0.14, "HSE06-D3(BJ)": -0.19, "rev-vdW-DF2": -0.13, "RPBE": 0.08}, "agreement": "The slab's 3 methods with dispersion agree on the sign, and span 0.06 eV, or 43% of r²SCAN+rVV10's value. RPBE, without dispersion, has the opposite sign to r²SCAN+rVV10.", "zero_point_term_to_add_eV": {"r²SCAN+rVV10": 0.02}}, {"quantity": "reaction energy", "definition": "The energy of the products apart less that of the reactants apart. It's negative where the step releases energy.", "eV": {"r²SCAN+rVV10": 0.01, "HSE06-D3(BJ)": -0.14, "rev-vdW-DF2": -0.03, "RPBE": 0.16}, "agreement": "The slab's 3 methods with dispersion lie on both sides of zero, and span 0.15 eV.", "zero_point_term_to_add_eV": {"r²SCAN+rVV10": -0.01}}], "states": {"about": "All of these are r²SCAN+rVV10's, unless a key names another method. An atom's number is its place in the cell, and a bonded neighbour is any atom within about 1.3 times the sum of the covalent radii, which at a saddle can be a mere contact. Energies count from the surface before the step, with any arriving gas far away. Stiff vibrations are the harmonic ones above 1300 cm⁻¹, of the atoms around the reacting bonds alone. Bader's charges are left out where their basins were doubtful, and on a slab with covalent bonds between like atoms, where their signs can mislead. Löwdin's are on another scale, and are too positive by the electrons that their orbitals miss, as their mean shows. A slab's gap and edges are those of the whole thin slab at its k-points, surface states and underside included, so they aren't the material's own. Those points omit Γ, so they can overstate even the slab's gap, and serve only to compare states. Where a molecule has no bound empty level, its LUMO is a state of its box. The dipole is the whole cell's, and is positive where its positive end is on top.", "in_order": [{"state": "the surface before the step", "is": "a minimum", "lengths_Å": {"Ge5–Cl89": 2.15}, "bonded_neighbours_Å": {"Ge5": "Cl89 2.15, Ge18 2.44, Ge14 2.44, Ge17 2.44", "Cl89": "Ge5 2.15"}, "loewdin_charges_e": {"Ge5": 0.34, "Cl89": -0.19, "mean of all atoms": 0.03}, "gap_eV": {"r²SCAN+rVV10": 1.17, "HSE06-D3(BJ)": 1.54}, "band_edges_from_the_vacuum_eV": {"r²SCAN+rVV10": {"highest_filled": -6.24, "lowest_empty": -5.07}, "HSE06-D3(BJ)": {"highest_filled": -6.49, "lowest_empty": -4.95}}, "dipole_e_Å": -1.17}, {"state": "the arriving gas", "is": "a molecule of GeH₄", "lengths_Å": {"Ge91–H92": 1.52}, "stiff_vibrations_per_cm": [2165, 2175, 2176, 2176], "bonded_neighbours_Å": {"Ge91": "H92 1.52, H95 1.52, H94 1.52, H93 1.52", "H92": "Ge91 1.52"}, "loewdin_charges_e": {"Ge91": 0.39, "H92": -0.04, "mean of all atoms": 0.04}, "homo_lumo_gap_eV": {"r²SCAN+rVV10": 8.5, "HSE06-D3(BJ)": 8.66}}, {"state": "the adsorbed complex", "is": "a minimum off the path, the lowest that was found with the gas whole, which may lie at another site", "energy_eV": -0.14, "lengths_Å": {"Ge91–H92": 1.52, "Ge91–Cl85": 3.91, "Ge91–Cl89": 3.97}, "stiff_vibrations_per_cm": [2159, 2169, 2170, 2170], "bonded_neighbours_Å": {"Cl85": "Ge6 2.15", "Cl89": "Ge5 2.16", "Ge91": "H93 1.52, H94 1.52, H92 1.52, H95 1.52", "H92": "Ge91 1.52"}, "loewdin_charges_e": {"Cl85": -0.19, "Cl89": -0.19, "Ge91": 0.37, "H92": -0.04, "mean of all atoms": 0.03}, "gap_eV": {"r²SCAN+rVV10": 1.17, "HSE06-D3(BJ)": 1.54}, "dipole_e_Å": -1.17}, {"state": "the surface after the step", "is": "a minimum", "lengths_Å": {"Ge91–Ge5": 2.45}, "stiff_vibrations_per_cm": [2172, 2204, 2204], "bonded_neighbours_Å": {"Ge5": "Ge14 2.45, Ge18 2.45, Ge17 2.45, Ge91 2.45", "Ge91": "H94 1.52, H95 1.52, H93 1.52, Ge5 2.45"}, "loewdin_charges_e": {"Ge5": 0.03, "Ge91": 0.33, "mean of all atoms": 0.03}, "gap_eV": {"r²SCAN+rVV10": 1.2, "HSE06-D3(BJ)": 1.56}, "band_edges_from_the_vacuum_eV": {"r²SCAN+rVV10": {"highest_filled": -5.93, "lowest_empty": -4.73}, "HSE06-D3(BJ)": {"highest_filled": -6.16, "lowest_empty": -4.6}}, "dipole_e_Å": -0.94}, {"state": "the leaving gas", "is": "a molecule of HCl", "lengths_Å": {"H92–Cl89": 1.28}, "stiff_vibrations_per_cm": [2971], "bonded_neighbours_Å": {"Cl89": "H92 1.28", "H92": "Cl89 1.28"}, "loewdin_charges_e": {"Cl89": -0.19, "H92": 0.28, "mean of all atoms": 0.05}, "homo_lumo_gap_eV": {"r²SCAN+rVV10": 7.77, "HSE06-D3(BJ)": 8.29}}]}, "structures": {"about": "Positions in Å of the reacting groups and the atoms that hold them, with the vacuum along +z. The slab is periodic in its plane, so two bonded atoms may be printed a cell apart. The minima and saddles are r²SCAN+rVV10's.", "the surface before the step": "Ge5 2.01 5.77 18.11; Ge14 2.01 3.46 17.33; Ge17 0.01 6.92 17.33; Ge18 4.01 6.92 17.33; Cl89 2.01 5.77 20.26", "the surface after the step": "Ge5 2.01 5.77 18.30; Ge14 2.02 3.51 17.35; Ge17 0.05 6.89 17.35; Ge18 3.96 6.90 17.35; Ge91 2.02 5.77 20.75; H93 0.57 5.67 21.18; H94 2.83 4.56 21.18; H95 2.66 7.07 21.18"}, "run_times": ["relaxations with the learned potential PET-MAD and D3(BJ) (90 atoms): 25 s on 8 vCPUs (AMD EPYC).", "search for the step's paths with the learned potential PET-MAD and D3(BJ), 2 runs (95 atoms): 3,128 to 6,545 s each on 16 vCPUs (AMD EPYC).", "r²SCAN+rVV10 relaxation in our DFT code, with the learned potential PET-MAD choosing the steps, 4 runs (90 to 95 atoms): 63 to 247 s each on 16 vCPUs (AMD EPYC, Intel Xeon).", "r²SCAN+rVV10 single point in our DFT code, with a search for lower electronic states, 4 runs (90 to 95 atoms): 148 to 403 s each on 16 vCPUs (AMD EPYC, Intel Xeon).", "r²SCAN+rVV10 relaxation of a molecule in our DFT code, with the learned potential PET-MAD choosing the steps, 2 runs (2 to 5 atoms): 16 to 18 s each on 8 vCPUs (AMD EPYC).", "r²SCAN+rVV10 single point of a molecule in our DFT code, with a search for lower electronic states, 2 runs (2 to 5 atoms): 14 to 19 s each on 8 vCPUs (AMD EPYC).", "r²SCAN+rVV10 search for saddles and their ends in our DFT code, with the learned potential PET-MAD choosing the steps, 2 runs (95 atoms): 15,012 to 30,886 s each on 16 vCPUs (AMD EPYC, Intel Xeon).", "search for the lowest product with the learned potential PET-MAD and D3(BJ) (95 atoms): 148 s on 16 vCPUs (AMD EPYC).", "rev-vdW-DF2 single point of a molecule in our DFT code, with a search for lower electronic states, 2 runs (2 to 5 atoms): 11 to 14 s each on 8 vCPUs (AMD EPYC, Intel Xeon).", "RPBE single point of a molecule in our DFT code, with a search for lower electronic states, 2 runs (2 to 5 atoms): 6 to 8 s each on 8 vCPUs (AMD EPYC, Intel Xeon).", "HSE06-D3(BJ) single point of a molecule in our DFT code, with a search for lower electronic states, 2 runs (2 to 5 atoms): 8 to 16 s each on 8 vCPUs (AMD EPYC).", "rev-vdW-DF2 single point in our DFT code, with a search for lower electronic states, 4 runs (90 to 95 atoms): 282 to 441 s each on 16 vCPUs (AMD EPYC 9755, Intel Xeon).", "RPBE single point in our DFT code, with a search for lower electronic states, 4 runs (90 to 95 atoms): 162 to 611 s each on 16 vCPUs (AMD EPYC, Intel Xeon).", "HSE06-D3(BJ) single point in our DFT code, with a search for lower electronic states, 3 runs (90 to 95 atoms): 855 to 1,372 s each on 16 vCPUs (AMD EPYC, Intel Xeon).", "r²SCAN+rVV10 force constants by finite differences in our DFT code, 4 runs (90 to 95 atoms): 986 to 1,633 s each on 16 vCPUs (AMD EPYC, Intel Xeon).", "r²SCAN+rVV10 force constants by finite differences in our DFT code, 2 runs (2 to 5 atoms): 31 to 53 s each on 8 vCPUs (AMD EPYC, Intel Xeon).", "HSE06-D3(BJ) single point in our DFT code, with a search for lower electronic states (95 atoms): 29 s on one H100."]}